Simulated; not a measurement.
{"formula": "CuSiO3·H2O", "space_group": "R-3", "property": "relaxed structure and ground state", "method": {"name": "BEEF-vdW", "program": "VASP 6.6.1", "in_general": "The crystal is relaxed with density functional theory in VASP, a plane-wave PAW code, using BEEF-vdW, a nonlocal van der Waals functional that was trained on molecules, solids and surfaces, with spin. DFT starts from a learned potential's guess (PET-MAD or PET-OMat) where that lies near the starting structure, and from the starting structure too where the guess goes far. A few collinear magnetic orders are tried wherever a moment survives, and the relaxation keeps the starting symmetry unless such an order lowers it. All this is at 0 K, for perfectly ordered crystals, without zero-point energy, spin–orbit coupling or a Hubbard U. VASP gives the energies, forces and stresses, and our own optimiser moves the atoms and the cell, with the stress corrected for the finite cutoff."}, "values": {"volume_Å3_per_atom": 10.46, "density_g_per_cm3": 3.13, "formation_energy_eV_per_atom": -1.5, "band_gap_eV": 0.89, "least_direct_gap_eV": 0.93, "magnetic_order": "antiferromagnetic", "net_spin_moment_μB_per_formula_unit": 0.0, "largest_atomic_spin_moment_μB": 0.62}, "structure": {"cell": {"a": 14.822, "c": 7.913}, "sites": [["Cu", "18f", 0.0062, 0.4063, 0.4376], ["H", "18f", 0.0261, 0.1482, 0.9499], ["H", "18f", 0.0604, 0.8923, 0.1939], ["Si", "18f", 0.043, 0.8254, 0.5409], ["O", "18f", 0.021, 0.7213, 0.435], ["O", "18f", 0.0441, 0.8659, 0.079], ["O", "18f", 0.0648, 0.5588, 0.381], ["O", "18f", 0.07, 0.1805, 0.4208]], "relaxed_in": "BEEF-vdW", "starting_structure": "a measured one from the Crystallography Open Database", "before_relaxation": {"space_group": "R-3", "cell": {"a": 14.566, "c": 7.778}, "sites": [["Cu", "18f", 0.0039, 0.4065, 0.437], ["H", "18f", 0.04, 0.146, 0.941], ["H", "18f", 0.053, 0.891, 0.18], ["Si", "18f", 0.0418, 0.8244, 0.5413], ["O", "18f", 0.0188, 0.7193, 0.4359], ["O", "18f", 0.0398, 0.8578, 0.0785], ["O", "18f", 0.0656, 0.5588, 0.3806], ["O", "18f", 0.0715, 0.1809, 0.4173]]}}, "measured": ["Measured at an unlisted temperature: a = 14.566 Å and c = 7.778 Å (Ribbe et al., American Mineralogist 62, 807, 1977; COD 9000576). The relaxed volume is 5.3% larger. In the measured cell, the relaxed fractional coordinates put every atom but H within 0.11 Å of its measured place, and every H within 0.24 Å. A measured place of H is often rough, above all where it was found with X-rays, which hardly see H and put it too near the atom that it is bonded to."], "notes_on_the_results": {"notes": ["Relaxed CuSiO₃·H₂O: space group R-3, 48 atoms in the primitive cell, 10.46 Å³ per atom, 3.13 g/cm³", "Neighbours: Cu has 5 O (4 at 1.98 to 2.02 and 1 at 2.64 Å) [1 more O at 2.76 Å]. H1 and H2 have 1 O at 0.97 to 0.98 Å, and face 1 O at 1.76 to 1.92 Å (O–H···O 158 to 168°). Si has 4 O (1 at 1.63, 1 at 1.64 and 2 at 1.66 Å) [SiO₄ tetrahedron, angles 106 to 112°]. O1 and O3 have 1 Si at 1.63 to 1.64 Å and 2 Cu at 1.98 to 2.02 Å. O2 has 2 H at 0.97 and 0.98 Å (109° apart) and 1 Cu at 2.64 Å. O4 has 2 Si at 1.66 Å (132° apart). The shortest Si–Si distance is 3.03 Å, Cu–Cu 3.04 Å and Cu–Si 3.14 Å.", "DFT ends in this structure both from the starting structure and from a learned potential's guess.", "Formation energy: −1.500 eV per atom, from fcc Cu (space group Fm-3m), H₂ molecules, Si (space group Fd-3m) and O₂ molecules.", "Magnetism: antiferromagnetic, with no net moment. Spins are opposed in all of the Cu–Cu pairs at 3.04 Å and in 2/3 at 3.19 Å. The spins form alternating (110) layers, 1.4 to 2.9 Å apart. The moments within atomic spheres, whose radii are about 0.4 of each atom's shortest bond and so grow with it, are Cu ±0.61; O1 ±0.13 and 0.00 μB. A doubled cell would be over our limit of 80 atoms, so spins that are one cell apart were parallel in every start.", "This is the lowest state found from five collinear starts. On the structure relaxed from parallel spins, rougher runs with fewer k-points give the states these energies in meV per Cu, by the share of Cu–Cu pairs that are opposed: this order (all at 3.02 Å and 2/3 at 3.20 Å), −19.0; none at 3.02 Å and 2/3 at 3.20 Å, −10.8; all at 3.02 Å and none at 3.20 Å, −9.7; parallel, 0. With each relaxed and with the full k-points, this state lies 21 meV per Cu below parallel spins. The list leaves out the state without moments, which lies at +153.", "This order shifts atoms by up to 0.01 Å, which is averaged out in the structure above. Before that averaging, 1/3 of Cu has 5 O (4 at 1.98 to 2.03 and 1 at 2.62 Å) and 2/3 has 5 O (4 at 1.98 to 2.02 and 1 at 2.65 Å).", "Band gap (BEEF-vdW): 0.89 eV, indirect, from the zone-boundary point k = (0.5, 0, 0.5) to the zone-boundary point k = (0.5, 0.5, 0). The least direct gap is 0.93 eV, at the zone-boundary point k = (0.5, 0, 0.5). Here k is in the reciprocal axes of the conventional cell."]}, "run_times": {"this_calculation": ["The learned potential PET-MAD, first guess at the structure, which DFT may not use (48 atoms): 19 s on 4 vCPUs (Intel Xeon).", "VASP, BEEF-vdW single point, 9 runs (48 atoms): from 1.9 min (3×3×3 k-mesh, light settings) to 9.8 min (40 k-points, spin-polarised) on 32 vCPUs, summing to 58 min.", "The learned potential PET-OMat, finite-difference Hessian to precondition DFT's relaxation, 5 runs (48 atoms): 16 to 26 s each on 4 vCPUs (AMD EPYC), summing to 1.8 min.", "VASP, BEEF-vdW relaxation, 5 runs (48 atoms, spin-polarised): from 34 min (54 k-points, 3 steps) to 91 min (3×3×3 k-mesh, 9 steps) on 32 vCPUs (AMD EPYC), summing to 4.5 h.", "VASP, BEEF-vdW single point with band energies (48 atoms, 48 k-points, bands at 232 k-points, spin-polarised): 83 min on 32 vCPUs (AMD EPYC).", "Together these used 219 vCPU-hours."]}}